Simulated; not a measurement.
{"formula": "ZrTe5", "space_group": "Cm", "property": "effective masses", "method": {"name": "r²SCAN+rVV10 without spin–orbit coupling or phonons, as the bare bands' conductivity masses, averaged over each edge's carriers at 300 K", "program": "The DFT code and BoltzTraP2 26.3.1"}, "notes": ["The layers lie in the ab plane.", "A carrier's mass is the harmonic mean over directions.", "The distance to the next band is the least at one k-point, among the states within 0.1 eV of the edge.", "Spin–orbit coupling on its heavy atoms can change the masses markedly.", "Coordinates of k are in the reciprocal axes of the conventional cell.", "The remaining notes are on the crystal's structure and ground state.", "With spin–orbit coupling a gap in r²SCAN+rVV10 is usually too narrow, so it needn't be nearer the real one than the gap without."], "caution": "Some of these results are doubtful; see the notes after them.", "structure": {"cell": {"a": 13.897, "b": 3.998, "c": 8.904, "beta": 127.44}, "sites": [["Zr", "2a", 0, 0, 0], ["Te", "2a", 0.0572, 0, 0.7295], ["Te", "2a", 0.3664, 0, 0.681], ["Te", "2a", 0.5167, 0, 0.2618], ["Te", "2a", 0.6951, 0, 0.191], ["Te", "2a", 0.7523, 0, 0.9094]], "relaxed_in": "r²SCAN+rVV10", "starting_structure": "a calculated one from the Alexandria database"}, "values": {"electron_mass_mₑ": 0.18, "electron_masses_by_direction_mₑ": {"along b": 0.12, "along a": 0.14, "normal to the ab plane": 1.1}, "electron_mass_within_layers_mₑ": 0.13, "electron_density_of_states_mass_mₑ": 0.26, "effective_density_of_conduction_states_at_300_K_per_cm3": 3.3e+18, "conduction_bottom_at": "zone-boundary point k = (1, 0, 0)", "distance_to_the_next_conduction_band_eV": 0.42, "hole_mass_mₑ": 0.35, "hole_masses_by_direction_mₑ": {"along a": 0.16, "along b": 0.41, "normal to the ab plane": 6.9}, "hole_mass_within_layers_mₑ": 0.23, "hole_density_of_states_mass_mₑ": 1.8, "effective_density_of_valence_states_at_300_K_per_cm3": 6e+19, "valence_top_at": "near k = (0.01, 0.08, 0.34)", "distance_to_the_next_valence_band_eV": 0.21}, "ground_state": {"method": "r²SCAN+rVV10", "program": "dft", "energy_above_hull_meV_per_atom": 41, "magnetic_order": "none"}, "notes_on_the_results": {"notes": ["The remaining notes are on the crystal's structure and ground state.", "The crystal lies 41 meV per atom above another structure of this formula, one from the Materials Project in space group Cmcm.", "In r²SCAN+rVV10, a gap as narrow as this crystal's is often half the real one, or less."], "on_the_method": {"known_error": "Spin–orbit coupling takes much of this crystal's gap, so these masses can be far off, which our tests don't cover."}}, "run_times": {"this_property": ["r²SCAN+rVV10 single point with band energies, 5 runs (6 atoms, 135 k-points): from 10 s (bands at 85 k-points) to 20 s (bands at 293 k-points) on 16 vCPUs, summing to 74 s.", "r²SCAN+rVV10 single point with band energies (6 atoms, 135 k-points, bands at 1 k-point): 13 s on 4 vCPUs (AMD EPYC).", "BoltzTraP2, band interpolation and Boltzmann transport (6 atoms, 4 bands, 605 irreducible k-points): 6 s on 4 vCPUs (AMD EPYC).", "Together these used 21 vCPU-minutes."]}}